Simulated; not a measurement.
{"formula": "K4MgU3O12", "space_group": "Im-3m", "property": "relaxed structure and formation energy", "method": {"name": "r²SCAN", "program": "dft", "known_error": "On compounds of Pa to Cm in our tests, with or without rVV10, it missed over 50 measured formation enthalpies by 0.07 to 0.08 eV per atom and 147 volumes by 2.2% on average. Its competing phases and elements may have used any of our builds. Put on one zero, their energies agreed within 0.13 meV per atom in nine of ten, but about one magnetic run in fifty ended in another state."}, "notes": ["A learned potential took the relaxation's first steps, and DFT finished it. No distortion of lower symmetry was looked for, except any that an order of spins or orbitals brings, so the crystal may be unstable against one.", "The values with spin–orbit coupling rest on a further run, with no atom moved. All the others leave it out. With Pa to Cm we haven't tested the coupling's effect on the formation energy against measurement, and it can differ much between functionals and between programs.", "The hull is built from a list of measured and predicted phases of these elements, in the same method. Most of those were relaxed by a learned potential and then loosely by DFT, which in a few left the potential's cell as it was.", "In our tests the cohesive energies of Th to Cm missed by up to 1 eV per atom.", "A label such as O1 counts that element's sites, in the structure's order.", "The formation energy is relative to bcc K, hcp Mg, α-U and O₂ molecules.", "Our list of phases has no other structure of this formula, so none was compared.", "Uranium has no stable isotope, so this crystal is radioactive.", "Where empty 5f levels set the gap, that in r²SCAN can be far narrower than a hybrid functional's, and we haven't tested it against measurement.", "With spin–orbit coupling a gap in r²SCAN is usually too narrow, so it needn't be nearer the real one than the gap without."], "caution": "Some of these results are doubtful; see the notes after them.", "values": {"formation_energy_eV_per_atom": -2.971, "energy_above_hull_meV_per_atom": 16, "cohesive_energy_eV_per_atom": 5.75, "band_gap_eV": 2.45, "density_g_per_cm3": 5.94, "volume_Å3_per_atom": 15.18, "magnetic_order": "none", "formation_energy_with_spin_orbit_eV_per_atom": -3.008, "band_gap_with_spin_orbit_eV": 1.88, "dimensions_of_bonding": 3, "is_polar": false, "nearest_neighbours_Å": {"U–O": 1.98, "Mg–O": 2.25, "K–O": 2.99}, "neighbours": {"K": "12 O (6 at 2.99 and 6 at 3.00 Å) [KO₁₂ cuboctahedron]", "Mg": "6 O at 2.25 Å [MgO₆ octahedron]", "U": "6 O (2 at 1.98 and 4 at 2.12 Å) [UO₆ octahedron]", "O1": "2 U at 2.12 Å (180° apart) and 4 K at 2.99 Å", "O2": "1 U at 1.98 Å, 1 Mg at 2.25 Å and 4 K at 3.00 Å"}, "shortest_distances_of_other_pairs_Å": {"K–Mg": 3.67, "K–U": 3.67}, "lowest_mixture_of_other_formulas": [{"formula": "K2U2O7", "space_group": "P2_1", "share_of_atoms": 0.55, "formation_energy_eV_per_atom": -3.075, "structure_is_from": "the Materials Project"}, {"formula": "K2UO4", "space_group": "I4/mmm", "share_of_atoms": 0.35, "formation_energy_eV_per_atom": -2.853, "structure_is_from": "the Materials Project"}, {"formula": "MgO", "space_group": "Fm-3m", "share_of_atoms": 0.1, "formation_energy_eV_per_atom": -2.973, "structure_is_from": "the Materials Project"}], "energy_above_that_mixture_meV_per_atom": 16}, "structure": {"cell": {"a": 8.468}, "sites": [["K", "8c", 0.25, 0.25, 0.25], ["Mg", "2a", 0, 0, 0], ["U", "6b", 0, 0.5, 0.5], ["O", "12d", 0.25, 0, 0.5], ["O", "12e", 0.2657, 0, 0]], "relaxed_in": "r²SCAN", "before_relaxation": {"source": "a calculated one from the Alexandria database", "space_group": "Im-3m", "cell": {"a": 8.542}, "sites": [["K", "8c", 0.25, 0.25, 0.25], ["Mg", "2a", 0, 0, 0], ["U", "6b", 0, 0.5, 0.5], ["O", "12d", 0.25, 0, 0.5], ["O", "12e", 0.266, 0, 0]]}}, "notes_on_the_results": {"notes": ["Through its 6 O, Mg shares corners with 6 U. Through its 6 O, U shares corners with 2 Mg and 4 U (U–O–U 180°). That count leaves out K.", "No moments survive from a start with parallel spins.", "Whether the band gap is direct is left open, since the calculated cell is nearly 4 copies of a smaller one, whose bands it folds together."]}, "run_times": {"relaxation_and_ground_state": ["The learned potential PET-OMat, first guess at the structure, which DFT may not use (20 atoms): 13 s on 4 vCPUs (AMD EPYC).", "r²SCAN single point, 3 runs (20 atoms): from 6 s (3×3×3 k-mesh) to 12 s (5×5×5 k-mesh) on 4 vCPUs, summing to 27 s.", "r²SCAN relaxation (20 atoms, 32 k-points, 6 steps): 39 s on 4 vCPUs (AMD EPYC).", "r²SCAN single point with band energies, 2 runs (20 atoms, 3×3×3 k-mesh): 7 s (bands at 21 k-points) and 8 s (bands at 13 k-points) on 4 vCPUs (AMD EPYC).", "r²SCAN+SOC single point with band energies, 2 runs (20 atoms, 3×3×3 k-mesh): 11 s (with a search for the band edges over many further k-points) and 12 s (bands at 10 k-points) on 16 vCPUs (Intel Xeon).", "Together these used 12 vCPU-minutes."]}}